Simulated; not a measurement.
{"formula": "W2MoSe2S4", "space_group": "P-6m2", "property": "point defect", "of": {"defect": "Se on S's site", "site": ["S", "2h", "1/3", "2/3", 0.2481]}, "method": {"name": "HSE06 supercell at one k-point, with the atoms held where r²SCAN+rVV10 left them after a search in PBEsol, and corrected for its size", "program": "VASP 6.6.1, with our DFT code for the band gap and the permittivities, and pydefect 0.10.1 for the correction"}, "notes": ["Charges from +2 to −2 were calculated, in a supercell of 81 atoms whose images lie 9.6 Å apart. There, at one mean-value k-point, away from Γ, VASP relaxed 15 defect structures with PBEsol, and then, with r²SCAN+rVV10, the best at each charge that the defect held. A relaxation stops, often at its first step in the second functional, once it is predicted to gain under 4 meV more in the first or 8 meV in the second, and that gain is counted. One that runs out of steps may have up to 50 meV left. The size correction (after Kumagai and Oba) uses a static permittivity of 5.1 to 14.0 by axis. Of two sites it is on the one that is lowest at a charge of 0, by 0.00 eV in PBEsol. Its other charges were started only there, and on another site its levels may differ.", "An electron that might trap itself beside it wasn't sought. Only the nearest neighbours are listed, so longer bonds may be left out.", "The remaining notes are on the crystal's structure and ground state.", "The gap in r²SCAN+rVV10 is typically 20 to 30% too narrow, by our tests."], "structure": {"cell": {"a": 3.21, "c": 19.655}, "sites": [["W", "2g", 0, 0, 0.327], ["Mo", "1c", "1/3", "2/3", 0], ["Se", "2g", 0, 0, 0.086], ["S", "2h", "1/3", "2/3", 0.2481], ["S", "2h", "1/3", "2/3", 0.4058]], "relaxed_in": "r²SCAN+rVV10", "starting_structure": "a calculated one from the Alexandria database"}, "values": {"host_band_gap_eV": 1.48, "stable_charges": [0], "transition_levels": []}, "ground_state": {"method": "r²SCAN+rVV10", "program": "our DFT code", "energy_above_hull_meV_per_atom": 20, "magnetic_order": "none"}, "notes_on_the_results": {"notes": ["VASP then ran HSE06 on one of the defect's structures and on the perfect cell, with the atoms held. Those are the states that were stable in r²SCAN or might become so, and the hybrid hasn't tested any other charge. The valence-band top is the perfect cell's highest level, moved by r²SCAN's step from its k-point to the true top, and the gap of 1.5 eV is HSE06's by our DFT code. These values leave out spin–orbit coupling, which narrows the ground state's gap by 0.05 eV.", "The defect is neutral at every Fermi level, with no level found in the gap. No positive state was found to be stable in the gap. No negative state was found to be stable in the gap.", "Counting from the valence-band top, the study from r²SCAN+rVV10's energies, in the same gap, has no level in the gap.", "At a charge of 0, it has 3 W at 2.53 Å, where S had 3 W at 2.42 Å."], "on_the_method": {"known_error": "This sort of defect wasn't checked systematically, but donors' levels deeper than 0.1 eV were 0.3 eV from measured ones on average, and anion vacancies' 0.5 eV."}}, "run_times": {"this_property": ["Our DFT code, r²SCAN single point, 2 runs (9 atoms): 16 s (98 k-points) and 18 s (288 k-points) on 4 vCPUs (AMD EPYC).", "Our DFT code, r²SCAN single point with band energies, 3 runs (9 atoms, 98 k-points): from 13 s (bands at 28 k-points) to 22 s (bands at 67 k-points) on 4 vCPUs (AMD EPYC), summing to 48 s.", "Our DFT code, HSE06 single point with band energies (9 atoms, 162 k-points, bands at 1 k-point): 62 s on 16 vCPUs (Intel Xeon).", "Our DFT code, r²SCAN single point with band energies (9 atoms, 162 k-points, bands at 4 k-points): 8 s on 4 vCPUs (Intel Xeon).", "Our DFT code, r²SCAN DFPT Γ-point phonons, permittivity and Born charges with their ground state (9 atoms, 200 k-points, further k-points of its own for the field's response): 52 s on 16 vCPUs (Intel Xeon).", "pydefect, finite-size charge corrections, 11 runs: 2 to 4 s each on 4 vCPUs (AMD EPYC), summing to 31 s.", "Its runs, timed or not, include those on the perfect crystal, and the semilocal search for the defect's structures."]}}